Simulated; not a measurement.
{"material": "amorphous Al₆₄Hf₃₆ oxide", "nominal_atomic_percent": {"Al": 23.88, "Hf": 13.43, "O": 62.69}, "how_its_cells_were_made": "The learned potential PET-MAD-S 1.6 cooled 6 melts of about 100 atoms (starting temperature 4100 to 4300 K) at 89 to 95 K/ps, with its pressure corrected to DFT's, to 45% of their starting temperature, and then to 300 K in a few ps. VASP, in r²SCAN+rVV10 without spin, then relaxed each glass's atoms and volume at 0 K. Springs kept the hot anions from pairing. So fast a quench leaves more disorder than a real glass has, and the composition may really crystallise or unmix.", "cells": 6, "density": {"method": "The volume that VASP's r²SCAN+rVV10 gave after the learned potential's quench.", "known_error": "It was 4% from the measured density (root mean square) in 45 oxide glasses and dense films.", "g_per_cm3": 5.95}, "thermal_conductivity": {"method": "Calculated by the harmonic theory of Allen and Feldman, in r²SCAN+rVV10 without spin, by our plane-wave PAW DFT code. That relaxed each cell's atoms again at its volume, to 0.003 eV/Å, and found its force constants by perturbation theory, at 500 eV and Γ. They were interpolated to 4×4×4 wavevectors, with the long-ranged forces of the Born charges. A mode's diffusivity sums its couplings to the others by the heat flux, and we gave that sum's delta function a Gaussian's standard deviation of 1.4 meV, which is four spacings of the lower half of the modes. The modes have Bose–Einstein statistics, and the structure is frozen at every temperature. Anharmonicity, the long free paths of sound waves, any electrons' heat and a film's interfaces are left out.", "known_error": "It usually reads low, and it failed its check on films. For about 55 bulk oxide glasses at room temperature, it gave a median 0.8 of the measured value, and 0.65 to 1.1 for eight in ten. About a quarter of those were measured as diffusivities, which we multiplied by our own heat capacities. For 19 oxide and nitride films the median was 0.8 too, but that range was 0.5 to 1.6, and it predicted the changes between one laboratory's films no better than assuming none. In–Zn and In–Ga–Zn oxides read 0.45 to 0.75, and no oxide of Hf or Zr could be checked. Other temperatures are nearly unchecked, and the cold values can be much lower still, as Si₃N₄'s was at 100 K.", "numerical_tests": "In tests on three to fourteen oxide cells each, other k-points, a higher cutoff or HSE06 moved the value at 300 K by under 2%. Twice the atoms moved Al₂O₃'s by 2%, and SiO₂'s by −1 ± 8%. VASP's force constants, with our own sum, agreed within 3% in two cells.", "at_300_k_w_per_m_k": 0.961, "its_standard_error_over_the_cells": 0.01, "by_cell_at_300_k_w_per_m_k": {"1": 1.01, "2": 0.916, "3": 0.969, "4": 0.931, "5": 0.971, "6": 0.971}, "thermal_diffusivity_at_300_k_mm2_per_s": 0.381, "by_temperature_w_per_m_k": {"100 K": 0.373, "150 K": 0.575, "200 K": 0.74, "250 K": 0.866, "300 K": 0.961, "400 K": 1.08, "500 K": 1.16, "600 K": 1.2}}, "minimum_thermal_conductivity": {"method": "Cahill and Pohl's formula, for comparison, with the speeds of sound from Voigt's averages of VASP's r²SCAN+rVV10 elastic constants. For those a learned potential proposed how the ions follow a strain.", "known_error": "For about 75 oxides and nitrides, the value at 300 K was a median 1.0 times the measured one, and 0.7 to 1.6 for eight in ten. Such cells' Young's moduli average about a fifth under the measured ones, so the speeds are probably a tenth low.", "longitudinal_and_transverse_speeds_km_per_s": [5.89, 3.17], "at_300_k_w_per_m_k": 1.1, "at_high_temperature_w_per_m_k": 1.4}, "thermodynamics": {"method": "Our harmonic sums over the same r²SCAN+rVV10 modes of our DFT code, at constant volume.", "known_error": "They weren't checked against measurements. They leave out anharmonicity, expansion, the glass transition and the configurational entropy.", "heat_capacity_j_per_g_k": {"100 K": 0.143, "150 K": 0.233, "200 K": 0.312, "250 K": 0.375, "300 K": 0.424, "400 K": 0.489, "500 K": 0.528, "600 K": 0.552}, "vibrational_entropy_at_300_k_j_per_k_and_mole_of_atoms": 15.8, "zero_point_energy_mev_per_atom": 81.9}, "vibrations": {"method": "Our sums over the same harmonic r²SCAN+rVV10 modes and Allen–Feldman diffusivities of our DFT code, with the cells pooled. A participation ratio is 1 where all atoms share a mode's energy equally.", "known_error": "They weren't checked against measurements. In four cells of various glasses, VASP's wavenumbers agreed within about 5 cm⁻¹ (root mean square). So small a cell describes the lowest band poorly, and overstates a localised mode's participation ratio.", "columns": ["per cent of the modes", "their mean diffusivity in mm²/s", "per cent of the conductivity at 300 K", "their mean participation ratio at Γ", "per cent of the infrared intensity at Γ, by the Born charges of every cell"], "by_wavenumber_per_cm": {"0 to 50": [0.8, 1.258, 3.7, 0.14, 0.0], "50 to 100": [4.8, 0.526, 9.6, 0.15, 0.6], "100 to 150": [6.7, 0.376, 9.4, 0.19, 0.9], "150 to 200": [6.4, 0.376, 8.7, 0.35, 2.5], "200 to 250": [6.7, 0.39, 9.1, 0.43, 3.4], "250 to 300": [7.1, 0.4, 9.4, 0.45, 5.0], "300 to 350": [7.2, 0.396, 8.9, 0.44, 5.8], "350 to 400": [6.9, 0.392, 8.0, 0.44, 7.8], "400 to 450": [6.9, 0.38, 7.2, 0.43, 8.7], "450 to 500": [6.9, 0.359, 6.2, 0.4, 7.9], "500 to 550": [6.4, 0.341, 5.0, 0.38, 9.6], "550 to 600": [5.9, 0.322, 4.0, 0.37, 9.8], "600 to 650": [5.4, 0.289, 2.9, 0.34, 9.3], "650 to 700": [4.8, 0.278, 2.3, 0.31, 8.6], "700 to 750": [4.5, 0.275, 1.9, 0.28, 6.9], "750 to 800": [4.3, 0.269, 1.6, 0.26, 4.3], "800 to 850": [3.6, 0.257, 1.1, 0.21, 4.1], "850 to 900": [2.9, 0.244, 0.7, 0.16, 2.9], "900 to 950": [1.3, 0.185, 0.2, 0.08, 1.1], "950 to 1000": [0.4, 0.065, 0.0, 0.04, 0.7]}}, "dielectric_response": {"method": "Perturbation theory in r²SCAN+rVV10 by our DFT code, on a shifted 2×2×2 mesh, with the ions' part from the harmonic modes at Γ. One soft mode can dominate that part in a cell, so these are medians over every cell.", "known_error": "These weren't themselves checked against measurements. In 356 oxide cells both constants were a median 2% above those of a method in VASP, whose static constant erred by about 25% against measured oxides. That one was 1.6 to 1.8 times too high for five of nine films with much La or Zr, and only 0.4 to 0.6 of the four highest measured constants, those of Nb₂O₅, SrTa₂O₆, LaLuO₃ and a bismuth borate.", "electronic_dielectric_constant": 3.43, "static_dielectric_constant": 12.7, "mean_born_charges_e": {"Al": 2.89, "Hf": 4.67, "O": -2.1}}, "run_times": ["r²SCAN+rVV10 relaxation, perturbation theory with a field and Allen–Feldman sums in our DFT code, 6 runs (99 to 102 atoms): 439 to 591 s each on 16 vCPUs (AMD EPYC)."]}